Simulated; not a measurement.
{"formula": "BaZrO3", "space_group": "I4/mcm", "property": "point defect", "of": {"defect": "Ni on Zr's site"}, "method": {"name": "r²SCAN supercell at one k-point, searched from several starting structures in PBEsol, relaxed in VASP, given its energies by single points in our DFT code, corrected for its size, and set against HSE06's band edges", "program": "VASP 6.6.1 for the supercells' structures, with our DFT code for their energies, our DFT code for the band edges and the permittivity, and pydefect 0.10.1 for the correction", "known_error": "Twenty-nine levels of Ti to Cu, nearly all in tetrahedral semiconductors, were 0.2 eV from measured ones on average, but both in gaps of over 3.5 eV were 0.8 too high; formation energies were 0.5 eV off for Schottky and Frenkel pairs, nearly all in halides, and a like calculation of neutral oxygen vacancies was 0.8 eV off. All those tests but the oxygen vacancies' had VASP's energies for the supercells, and not our DFT code's. The cells weren't relaxed again in our DFT code, which would usually change the energies only slightly. A capture's relaxation and emission peak are more sensitive to that."}, "notes": ["Where Ni has a partly filled d or f shell, its levels are less sure, since r²SCAN misplaces such a shell.", "The remaining notes are on the crystal's structure and ground state.", "The gap in r²SCAN is typically 20 to 30% too narrow, by our tests."], "caution": "Some of these results are doubtful; see the notes after them.", "values": {"host_band_gap_eV": 4.7, "stable_charges": [2, 0, -2], "further_charges_may_be_stable": true, "transition_levels": [{"charges": "+2/0", "above_valence_band_eV": 0.91, "below_conduction_band_eV": 3.79}, {"charges": "0/-2", "above_valence_band_eV": 1.74, "below_conduction_band_eV": 2.96}], "formation_energy_with_fermi_level_at_valence_band_top_eV": {"+2": -0.28, "+1": 1.43, "0": 1.54, "-1": 3.32, "-2": 5.02, "-3": 10.31}, "formation_energy_with_fermi_level_in_mid_gap_eV": 0.33, "growth_for_these_energies": {"favours_the_defect": "most", "chemical_potentials_from_elements_at_0_K_eV": {"Ni": -1.24, "Zr": -9.43}, "in_equilibrium_with": ["solid BaNiO₃ from the Materials Project"]}, "unpaired_electrons": {"+2": 0, "0": 0, "-2": 2}, "capture_of_a_carrier": {"charge_before": 0, "captures": "electron", "zero_phonon_line_eV": 2.92, "relaxation_energy_eV": 1.08, "mean_phonon_energy_meV": 67, "huang_rhys_factor": null, "classical_barrier_to_nonradiative_capture_eV": null, "emission_peak_if_radiative_eV": 1.84, "emission_width_at_300_K_eV": 0.68}}, "structure": {"cell": {"a": 5.946, "c": 8.412}, "sites": [["Ba", "4b", 0, 0.5, 0.25], ["Zr", "4c", 0, 0, 0], ["O", "4a", 0, 0, 0.25], ["O", "8h", 0.2429, 0.7429, 0]], "relaxed_in": "r²SCAN", "starting_structure": "a calculated one from the Materials Project"}, "ground_state": {"method": "r²SCAN", "program": "our DFT code", "energy_above_hull_meV_per_atom": 0, "magnetic_order": "none"}, "notes_on_the_results": {"notes": ["Charges from +4 to −4 were calculated, in a supercell of 60 atoms whose images lie 10.3 Å apart. There, at one mean-value k-point, away from Γ, VASP relaxed 40 defect structures with PBEsol, and then, with r²SCAN, the best at each charge that the defect held. A relaxation stops, often at its first step in the second functional, once it is predicted to gain under 4 meV more in the first or 8 meV in the second, and that gain is counted. One that runs out of steps may have up to 50 meV left. The size correction (after Kumagai and Oba) uses a static permittivity of 53.", "Aligned by the mean electrostatic potential, HSE06's valence-band top lies 0.72 eV below r²SCAN's, and its conduction-band bottom 0.28 eV above r²SCAN's, whose gap is 3.69 eV with the supercell's settings. Unless it is said below, a deep level stays put while those edges move, so its depth changes by that edge's shift.", "The formation energies and levels are from single points in our DFT code with r²SCAN, at the same k-point, on the structures that VASP relaxed: the perfect cell's and the defect's at charges of +2, +1, 0, −1, −2, −3 and −4. The elements' energies are our DFT code's too, as the chemical potentials are. The structures, the spins, the orbitals that decide which states count and the relaxation that follows a capture are VASP's. So are r²SCAN's own gap and band edges above. Any other structure's energy is VASP's, plus the two codes' difference at the nearest of those charges.", "The level (+2/0) takes more than one electron at once (negative U), and there the charge +1 lies 0.80 eV higher. The level (0/−2) takes more than one electron at once, but there the charge −1 lies 0.04 eV higher, so near that a negative U isn't shown.", "At a charge of −2, with two unpaired electrons and 83% of the atoms' spin on one Ni, it has 6 O at 2.13 Å, where Zr had 6 O at 2.10 Å. At a charge of 0, it has 6 O at 1.98 Å, where Zr had 6 O at 2.10 Å. At a charge of +2, it has 6 O at 1.86 to 1.98 Å, where Zr had 6 O at 2.10 Å, and lies 0.3 Å off the site, and 2 O atoms have moved 0.8 Å off their sites.", "At a charge of 0 the defect can capture an electron from the conduction-band bottom, which frees 2.92 eV. The atoms then move, by 1.7 amu^½ Å in mass-weighted distance, and give 1.08 eV to phonons, so the emission peaks at 1.84 eV. Of that relaxation, 0.43 eV is the correction for the cell's size, mostly for the ions' polarisation beyond it. The motion and its forces are only those within the cell. By the forces that set off that motion, the phonons' mean energy is 67 meV. That makes the band 0.63 eV wide at half its height in the cold, and 0.68 eV at 300 K. The classical barrier to capture and the Huang–Rhys factor are too sensitive to the small forces that were left on the initial structure to be given. Any error in HSE06's gap passes into these energies. This capture is at the level (0/−1), 1.78 eV above the valence-band top and 2.92 eV below the conduction-band bottom. That isn't among the levels above, since the state at a charge of −1 misses being stable by 0.04 eV where it comes nearest. In that state, with one unpaired electron and 74% of the atoms' spin on one Ni, it has 6 O at 2.00 to 2.15 Å, where Zr had 6 O at 2.10 Å. Stiff modes rule the phonons' mean energy, so a Huang–Rhys factor made from it would be a lower bound. This isn't the light of a transition within Ni's own d or f shells, which wasn't calculated. In our tests in GaN, this method's emission peaks were 0.15 to 0.9 eV too low.", "With the Fermi level at the valence-band top, the formation energy is 15.84 eV at a charge of −4. By these runs that charge is never stable, and in a larger cell the defect may not keep it.", "O₂ is taken as no richer than at 1000 K and 1 bar, and all else is at 0 K. With the Fermi level less than 0.14 eV above the valence-band top, or less than 2.19 eV below the conduction-band bottom, its energy is below zero, so it would form until it had pushed the Fermi level back.", "At a charge of −3, where it isn't stable, the last carriers may be the band's own, which only so small a cell holds near the defect. Only the nearest neighbours are listed, so longer bonds may be left out. HSE06 often makes so wide a gap too narrow, by a few tenths of an eV or, in the widest, by over 2 eV, so levels may lie further from one edge or both than is given, and one just inside the true gap may be missed. The edges' error also passes into the formation energies of charged states, and of those with a shallow or localised carrier."]}, "run_times": {"this_property": ["Our DFT code, r²SCAN single point, 10 runs: from 7 s (10 atoms, 75 k-points) to 94 s (60 atoms, 1 k-point, spin-polarised, charged cell) on 4 vCPUs, summing to 7.7 min.", "Our DFT code, HSE06 single point (10 atoms, 75 k-points): 12 s on 16 vCPUs (AMD EPYC).", "Our DFT code, r²SCAN single point with band energies (10 atoms, 5×5×5 k-mesh, bands at 4 k-points): 5 s on 4 vCPUs (AMD EPYC).", "Our DFT code, r²SCAN DFPT Γ-point phonons, permittivity and Born charges with their ground state (10 atoms, 75 k-points, further k-points of its own for the field's response): 11 s on 16 vCPUs (AMD EPYC).", "pydefect, finite-size charge corrections, 46 runs: 2 to 3 s each on 4 vCPUs, summing to 1.8 min.", "Its runs, timed or not, include those on the perfect crystal, and any on an element, but not those behind its hull of competing phases."]}}